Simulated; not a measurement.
{"formula": "HoCo2Ge2", "space_group": "I4/mmm", "property": "surface energy and work function", "of": {"face": "(0 0 1)", "terminations": ["Ge, with 2 Co at 1.18 Å beneath it as cut", "Ho, with Ge at 1.27 Å beneath it as cut"]}, "method": {"name": "r²SCAN on a slab", "program": "our DFT code", "known_error": "In our r²SCAN tests on four faces of Fe and Ni, work functions were 0.25 to 1.0 eV too low, and Fe's mean surface energy matched measurement; other magnets' are untested."}, "notes": ["The slab was started in the crystal's magnetic order, and no other was tried at the face.", "The surface stress is rough: in our test on one face of a metal, it went from 0.8 to 1.9 N/m with the mesh and the thickness.", "The moments are sizes, for each element's outermost atoms, however deep those lie. Each is within a sphere whose radius is about 0.4 of its atom's shortest bond, so a change in that bond at the face changes the value by that alone.", "The slab's two sides differ, so its energy and stress are their means, and any pair of numbers is in the order of the terminations.", "The slab is bare and stoichiometric. A learned potential (PET-OMat) chose its cut and starting positions, from which r²SCAN relaxed it, with its middle held. A reconstruction may have been missed, and no other thickness was tried.", "The remaining notes are on the crystal's structure and ground state.", "Ho is calculated as trivalent, with its 4f electrons held in the core, so their moment and levels are left out. Its PAW file is pslibrary's, regenerated with an added f projector that was set by agreement with VASP.", "r²SCAN can give a metal moments that are too large, or that the real one lacks, and can choose the wrong order."], "caution": "The crystal's structure or ground state is in some doubt; see the notes after the results.", "values": {"mean_surface_energy_J_per_m2": 1.46, "work_function_eV": [4.68, 2.75], "mean_tensile_surface_stress_averaged_over_directions_N_per_m": 0.3, "outer_atoms_move_out_from_slab_middle_A": [{"Ge": -0.09}, {"Ho": -0.44}], "moment_within_spheres_of_topmost_atoms_μB": [{"Co": 0.65}, {"Co": 0.97}], "their_moment_within_spheres_in_the_crystal_μB": [{"Co": 0.88}, {"Co": 0.88}]}, "structure": {"cell": {"a": 3.984, "c": 9.814}, "sites": [["Ho", "2a", 0, 0, 0], ["Co", "4d", 0, 0.5, 0.25], ["Ge", "4e", 0, 0, 0.3703]], "relaxed_in": "r²SCAN", "starting_structure": "a calculated one from the Materials Project", "slab": {"atoms": 30, "thickness_A": 14.7, "surface_cell": {"a": 5.7, "b": 5.57, "gamma": 90.0}}}, "ground_state": {"method": "r²SCAN", "program": "our DFT code", "energy_above_hull_meV_per_atom": 0, "magnetic_order_without_4f_moments": "antiferromagnetic"}, "notes_on_the_results": {"notes": ["The cut breaks 25.2 Ho–Co (3.16 Å), 25.2 Ho–Ge (3.06 to 3.12 Å) and 6.3 Ge–Ge (2.55 Å) bonds per nm², for the two new faces together.", "Another cut of this face gives 1.52 J/m².", "The remaining notes are on the crystal's structure and ground state.", "In its magnetic order, a distortion strains the crystal by up to 1.1%, which is averaged out in the structure that is given."]}, "run_times": {"this_property": ["The learned potential PET-OMat, first guess at the structure, which DFT may not use (10 atoms): 10 s on 4 vCPUs (AMD EPYC).", "The learned potential PET-OMat, screening and relaxations of candidate slabs, 3 runs (at most 96 atoms): from 63 s (1 face) to 4.1 min (12 faces) on 16 vCPUs (AMD EPYC), summing to 6.4 min.", "Our DFT code, r²SCAN relaxation in a fixed cell, 5 runs (spin-polarised, cell with vacuum): from 4.0 min (30 atoms, 49 k-points, 5 steps) to 17 min (60 atoms, 20 k-points, 8 steps) on 16 vCPUs (Intel Xeon), summing to 41 min.", "Our DFT code, r²SCAN single point, 10 runs (spin-polarised): from 88 s (10 atoms, 1,400 k-points) to 6.5 min (60 atoms, 50 k-points, cell with vacuum) on 16 vCPUs (Intel Xeon), summing to 36 min.", "Together these used 22 vCPU-hours.", "These runs were for 5 cuts of its faces together."]}}